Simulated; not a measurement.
{"formula": "YNiAl2", "space_group": "Cmcm", "property": "relaxed structure and ground state", "method": {"name": "r²SCAN+rVV10", "program": "dft", "in_general": "The crystal is relaxed with density functional theory in a plane-wave PAW code, using r²SCAN+rVV10, with spin. That is r²SCAN, a meta-GGA functional, with the nonlocal rVV10 term for dispersion forces. DFT starts from a learned potential's guess (PET-MAD or PET-OMat) where that lies near the starting structure, and from the starting structure too where the guess goes far. A few collinear magnetic orders are tried wherever a moment survives, and the relaxation keeps the starting symmetry unless such an order lowers it. All this is at 0 K, for perfectly ordered crystals, without zero-point energy, spin–orbit coupling or a Hubbard U."}, "structure": {"cell": {"a": 4.025, "b": 10.254, "c": 6.819}, "sites": [["Y", "4c", 0, 0.0597, 0.25], ["Ni", "4c", 0, 0.7844, 0.25], ["Al", "8f", 0, 0.339, 0.0553]], "relaxed_in": "r²SCAN+rVV10", "starting_structure": "a calculated one from the Materials Project", "before_relaxation": {"space_group": "Cmcm", "cell": {"a": 4.018, "b": 10.292, "c": 6.85}, "sites": [["Y", "4c", 0, 0.0592, 0.25], ["Ni", "4c", 0, 0.7838, 0.25], ["Al", "8f", 0, 0.3381, 0.0557]]}}, "values": {"volume_Å3_per_atom": 17.59, "density_g_per_cm3": 4.76, "formation_energy_eV_per_atom": -0.676, "cohesive_energy_eV_per_atom": 4.86, "band_gap_eV": 0.0, "magnetic_order": "none"}, "notes_on_the_results": {"notes": ["Relaxed YNiAl₂: space group Cmcm, 8 atoms in the primitive cell, 17.59 Å³ per atom, 4.76 g/cm³", "Neighbours: Y has 3 Ni (1 at 2.82 and 2 at 3.06 Å), 10 Al (4 at 3.08, 2 at 3.16 and 4 at 3.31 Å) and 2 Y at 3.62 Å. Ni has 6 Al (2 at 2.44 and 4 at 2.48 Å) and 3 Y (1 at 2.82 and 2 at 3.06 Å). Al has 3 Ni (1 at 2.44 and 2 at 2.48 Å), 3 Al (1 at 2.66 and 2 at 2.82 Å) and 5 Y (2 at 3.08, 1 at 3.16 and 2 at 3.31 Å).", "Formation energy: −0.676 eV per atom, from hcp Y (space group P6_3/mmc, ferromagnetic in r²SCAN+rVV10, unlike the real metal; the moments lower it by about 40 meV per atom), ferromagnetic fcc Ni (space group Fm-3m) and fcc Al (space group Fm-3m).", "Cohesive energy: 4.86 eV per atom, from free atoms. The elements' own are Y 4.34, Ni 4.91, Al 3.74. The calculated values leave out spin–orbit coupling, which lowers the cohesive energy of this crystal by 0.03 eV per atom, to 4.83. That estimate has only the changes in the elements' own cohesive energies.", "Magnetism: no moments. No lower state came from starting with parallel or opposed spins.", "Band gap (r²SCAN+rVV10): none, so it is a metal. The density of states at the Fermi level, averaged over about 0.1 eV, is 0.38 per eV per atom."]}, "run_times": {"this_calculation": ["r²SCAN+rVV10 single point, 9 runs (8 atoms): from 5 s (240 k-points, light settings) to 13 s (240 k-points, spin-polarised, light settings) on 4 vCPUs (AMD EPYC), summing to 75 s.", "r²SCAN+rVV10 single point, 4 runs (16 atoms, spin-polarised, light settings): from 8 s (120 k-points) to 43 s (150 k-points) on 16 vCPUs, summing to 72 s.", "r²SCAN+rVV10 relaxation (8 atoms, 300 k-points, 6 steps): 11 s on 16 vCPUs (AMD EPYC).", "r²SCAN+rVV10 single point with band energies (8 atoms, 320 k-points, bands at 286 k-points): 9 s on 16 vCPUs (AMD EPYC).", "Together these used 30 vCPU-minutes."]}}